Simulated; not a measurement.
{"formula": "NaTa3O8", "space_group": "Ibam", "property": "point defect", "of": {"defect": "interstitial O"}, "method": {"name": "r²SCAN supercell at one k-point, searched from several starting structures in PBEsol, relaxed in VASP, given its energies by single points in our DFT code, corrected for its size, and set against HSE06's band edges", "program": "VASP 6.6.1 for the supercells' structures, with our DFT code for their energies, our DFT code for the band edges and the permittivity, and pydefect 0.10.1 for the correction", "known_error": "This sort of defect wasn't checked systematically, but donors' levels deeper than 0.1 eV were 0.4 eV from measured ones on average, and anion vacancies' 0.6 eV; formation energies were 0.5 eV off for Schottky and Frenkel pairs, nearly all in halides, and a like calculation of neutral oxygen vacancies was 0.8 eV off. All those tests but the oxygen vacancies' had VASP's energies for the supercells, and not our DFT code's. The cells weren't relaxed again in our DFT code, which would usually change the energies only slightly. A capture's relaxation and emission peak are more sensitive to that."}, "notes": ["Charges from +4 to −2 were calculated, in a supercell of 96 atoms whose images lie 10.1 Å apart. There, at one mean-value k-point, away from Γ, VASP relaxed 25 defect structures with PBEsol, and then, with r²SCAN, the best at each charge that the defect held. A relaxation stops, often at its first step in the second functional, once it is predicted to gain under 4 meV more in the first or 8 meV in the second, and that gain is counted. One that runs out of steps may have up to 50 meV left. The size correction (after Kumagai and Oba) uses a static permittivity of 22 to 74 by axis.", "The remaining notes are on the crystal's structure and ground state.", "A real form can lie above another if it is made at high pressure or temperature. DFT can also misrank two forms, as r²SCAN puts rutile above anatase, and hcp Co above bcc.", "In a wide-gap oxide of Ti, V, Nb, Ta, Mo or W, the gap in r²SCAN is typically 0 to 15% below the measured edge of absorption, by our tests."], "caution": "Some of these results are doubtful; see the notes after them.", "structure": {"cell": {"a": 7.244, "b": 10.411, "c": 7.024}, "sites": [["Na", "4a", 0, 0, 0.25], ["Ta", "4b", 0.5, 0, 0.25], ["Ta", "8j", 0.2395, 0.2628, 0], ["O", "8j", 0.0112, 0.8272, 0], ["O", "8j", 0.115, 0.4298, 0], ["O", "16k", 0.1947, 0.358, 0.2968]], "relaxed_in": "r²SCAN", "starting_structure": "a measured one from the Crystallography Open Database"}, "values": {"host_band_gap_eV": 4.23, "stable_charges": [3, 2, 0, -2], "transition_levels": [{"charges": "+3/+2", "above_valence_band_eV": 0.58, "below_conduction_band_eV": 3.65}, {"charges": "+2/0", "above_valence_band_eV": 0.94, "below_conduction_band_eV": 3.29}, {"charges": "0/-2", "above_valence_band_eV": 2.9, "below_conduction_band_eV": 1.33}], "formation_energy_with_fermi_level_at_valence_band_top_eV": {"+3": 0.1, "+2": 0.68, "+1": 1.73, "0": 2.56, "-1": 6.33, "-2": 8.36}, "formation_energy_with_fermi_level_in_mid_gap_eV": 2.56, "growth_for_these_energies": {"favours_the_defect": "most", "chemical_potentials_from_elements_at_0_K_eV": {"O": -1.1}, "in_equilibrium_with": ["the phases into which the crystal would decompose, in its place", "O₂ gas at 1000 K and 1 bar"]}, "opposite_growth": {"chemical_potentials_from_elements_at_0_K_eV": {"O": -4.06}, "in_equilibrium_with": ["the phases into which the crystal would decompose, in its place", "solid Ta₂O₅ (structure by analogy)", "solid Na₂Ta₄O₁₁ from the Materials Project", "solid NaTa₄O₈ from the Materials Project"], "adds_to_formation_energy_eV": 2.96}, "unpaired_electrons": {"+3": 1, "+2": 0, "0": 0, "-2": 0}, "capture_of_a_carrier": {"charge_before": 2, "captures": "electron", "zero_phonon_line_eV": 3.19, "relaxation_energy_eV": null, "mean_phonon_energy_meV": null, "huang_rhys_factor": null, "classical_barrier_to_nonradiative_capture_eV": null, "emission_peak_if_radiative_eV": null, "emission_width_at_300_K_eV": null}}, "ground_state": {"method": "r²SCAN", "program": "our DFT code", "energy_above_hull_meV_per_atom": 8, "magnetic_order": "none"}, "notes_on_the_results": {"notes": ["Aligned by the mean electrostatic potential, HSE06's valence-band top lies 0.71 eV below r²SCAN's, and its conduction-band bottom 0.33 eV above r²SCAN's, whose gap is 3.20 eV with the supercell's settings. These values leave out spin–orbit coupling, which hardly changes the ground state's gap. Unless it is said below, a deep level stays put while those edges move, so its depth changes by that edge's shift.", "The formation energies and levels are from single points in our DFT code with r²SCAN, at the same k-point, on the structures that VASP relaxed: the perfect cell's and the defect's at charges of +4, +3, +2, +1, 0, −1 and −2. The elements' energies are our DFT code's too, as the chemical potentials are. The structures, the spins, the orbitals that decide which states count and the relaxation that follows a capture are VASP's. So are r²SCAN's own gap and band edges above, and the energy by which the perfect crystal traps a carrier, which therefore compares only roughly with the energies here.", "The level (+2/0) takes more than one electron at once (negative U), and there the charge +1 lies 0.11 eV higher. The level (0/−2) takes more than one electron at once (negative U), and there the charge −1 lies 0.87 eV higher.", "At a charge of −2, it has 2 Ta at 2.06 Å, 4 O at 2.25 to 2.46 Å and 1 Na at 2.26 Å, and one O atom has moved 1.1 Å away from it. At a charge of 0, it has 1 O at 1.48 Å, and one O atom has moved 0.8 Å away from it. At a charge of +2, it has 2 O at 1.47 Å. At a charge of +3, with one unpaired electron and 63% of the atoms' spin on three O, it has 2 O at 1.39 to 1.41 Å, and one Na atom has moved 0.7 Å away from it.", "These energies put the crystal 6 meV per atom above its competing phases of other formulas, which is within the functional's error, so it is taken as level with them, which narrows the chemical potentials' range or fixes them. From its element at 0 K, whatever else that would form, it costs 1.10 eV less.", "At a charge of +2 the defect can capture an electron from the conduction-band bottom, which frees 3.19 eV. The energy that the atoms then give to phonons is uncertain, since before they move the captured carrier may lie partly in a band, so it isn't given, and nor is what follows from it. Any error in HSE06's gap passes into these energies. This capture is at the level (+2/+1), 1.05 eV above the valence-band top and 3.19 eV below the conduction-band bottom. That isn't among the levels above, since the state at a charge of +1 misses being stable by 0.11 eV where it comes nearest. In that state, with one unpaired electron and 67% of the atoms' spin on two O, it has 1 O at 1.39 Å.", "With the Fermi level at the valence-band top, the formation energy is 1.31 eV at a charge of +4. By these runs that charge is never stable, and in a larger cell the defect may not keep it.", "O₂ is taken as no richer than at 1000 K and 1 bar, and all else is at 0 K. With the Fermi level less than 0.05 eV below the conduction-band bottom its energy is below zero, so it would form until it had pushed the Fermi level back.", "The level (+3/+2) lies inside r²SCAN's own valence band, and would leave the gap if it moved with that edge to HSE06's. By this method, the last hole at a charge of +3 is bound hardly more deeply, if at all, than one that traps itself in the perfect crystal, which gains 0.47 eV with its self-interaction avoided. So it may belong or pass to the host, and that charge may not be stable. Each charge's spin was chosen at a k-point that splits degenerate levels, and in PBEsol unless another came close there, so a higher one may be the true one. Only its likeliest places were calculated, so a lower one may have been missed. Only the nearest neighbours are listed, so longer bonds may be left out. In such a compound of Ta, HSE06's gap may be too wide as well as too narrow, and the levels' depths err with it. The edges' error also passes into the formation energies of charged states, and of those with a shallow or localised carrier.", "The remaining notes are on the crystal's structure and ground state.", "The crystal lies 8 meV per atom above another structure of this formula, one built by analogy with a form of LiTa₃O₈, in space group C2/c."]}, "run_times": {"this_property": ["Our DFT code, r²SCAN single point, 9 runs: from 17 s (24 atoms, 48 k-points) to 91 s (96 atoms, 1 k-point) on 4 vCPUs (Intel Xeon), summing to 5.9 min.", "Our DFT code, HSE06 single point with band energies (24 atoms, 3×3×3 k-mesh, bands at 3 k-points): 69 s on 16 vCPUs (Intel Xeon).", "Our DFT code, r²SCAN single point with band energies (24 atoms, 4×4×4 k-mesh, bands at 4 k-points): 18 s on 4 vCPUs (Intel Xeon).", "Our DFT code, r²SCAN DFPT Γ-point phonons, permittivity and Born charges with their ground state (24 atoms, 48 k-points, further k-points of its own for the field's response): 2.7 min on 4 vCPUs (Intel Xeon 6975P-C).", "pydefect, finite-size charge corrections, 29 runs: 2 to 4 s each on 4 vCPUs (AMD EPYC), summing to 73 s.", "Its runs, timed or not, include those on the perfect crystal, and any on an element, but not those behind its hull of competing phases."]}}